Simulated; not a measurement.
{"step": "Al(N(CH3)2)3I* → Al(N(CH3)2)3* + I*", "face": "θ-CuAl₂(101)", "about": "Part of a network of reactions for the thermal atomic layer deposition of CuAl2 on itself. The slab was cut from the crystal at rev-vdW-DF2's lattice (a = 6.044, c = 4.870 Å), and is 6.3 Å thick, with its lowest 42% of atoms held and Al and Cu outermost. In rev-vdW-DF2 its surface energy is 20% above that of the lowest face that was tried, (001), at chemical potentials midway between those of the film's equilibria with its two neighbouring solids. In rev-vdW-DF2's tests of this slab with Cl, CO and an adatom, a finer k-mesh than the energies' moved an energy of adsorption by up to 0.03 eV (2.5%), a wider cell (where the site was the same) by 0.01 eV (1.1%), and more held layers by 0.11 eV (10.4%), where the percentages are of those energies' mean size. By rev-vdW-DF2's static energies this ending would take up more Al even at the film's Al-poor limit, so a lone fragment here binds to a face that would probably be partly covered. The film is taken to be this form of the crystal, though it may grow in another, or be amorphous.", "method": "Plane-wave PAW DFT in our DFT code. rev-vdW-DF2 made the structures and vibrations, from starts that learned potentials proposed, and r²SCAN+rVV10, optB88-vdW and RPBE are single points on those structures. optB88-vdW is close kin to rev-vdW-DF2, so their agreement shows little, and RPBE has no dispersion, so it binds large fragments too weakly. A star marks what is adsorbed. Each fragment is alone in its cell on a clean face, where a film that grows is crowded and rough. Energies are electronic, with no zero-point energy unless they say so. The slab is Al64Cu32, with its lowest 40 atoms held, in a cell of 1.88 nm² by 25 Å, with a dipole correction. Its k-mesh is 2×2 shifted for structures and 2×2 shifted for energies, which are extrapolated from a Gaussian smearing of 0.2 eV. Each energy had a search for lower electronic states. rev-vdW-DF2's also tested for a magnet, and the other methods have spin only where it found one. Wavenumbers are with the slab held still, so by the reduced mass the stretch of a bond to one of its atoms is too low, by up to about half where that atom is much the lighter. Reactants and products are each at their lowest found, and apart, from runs that aren't among those timed here. For a metal complex that any cycle doses, a whole silane, H2, O2, O3 and N2O, that is only among the forms in which it lands from the gas. Atoms count as bonded within 1.22 times the sum of their covalent radii plus 0.1 Å, and hollows of different stacking aren't told apart.", "search": "The learned potential PET-MAD began 18 scans and 40 guesses with the bonds half made, and refined the lowest, which it also tried at 24 other places. Another learned potential climbed from 32 copies of the lowest tops. DFT tried 2 of the lowest paths, and a lower one may exist. Moves between sites and conformers are taken to be faster than the step. One calculator jumped between all these structures, which is the likely cause of any warning on its trajectory's energy.", "known_errors": ["Against 15 barriers of small molecules on Ru, Rh, Ir and NiAl, derived from measurements (three are those of functionals that match molecular beams, one of them RPBE), the mean absolute error was 0.41 eV (46% of the mean size) in rev-vdW-DF2, 0.50 (55%) in r²SCAN+rVV10, 0.35 (39%) in optB88-vdW and 0.16 (18%) in RPBE. On average rev-vdW-DF2 put the 7 from the gas 0.56 eV (77%) too low, the 5 splittings on the surface 0.29 eV (31%) too low and the 3 recombinations 0.28 eV (22%) too high. In rev-vdW-DF2, 29 differences between them of over 0.2 eV (0.87 on average) were 58% off, and 86% had the right sign. So rev-vdW-DF2 missed our pass mark (0.2 eV and 25%, with differences under 50% off and 85% right in sign). RPBE met it. Trends between faces are barely tested. No measured case had a halogen, a precursor or a large ligand, or was on Mo or a silicide.", "In all 26 whole reactions that were checked against tabulated enthalpies (of metal halides, carbonyls and RuO₄), all four methods put the way from the gaseous precursor to the film too far uphill, by a mean 1.6 to 1.9 eV a molecule (47% to 57% of the mean size). Their spread doesn't show this error, and how it's shared among the steps is unknown.", "A random 162 steps were searched again on PET-MAD alone, about three times as hard and from another seed. In rev-vdW-DF2 its top was over 0.1 eV lower (about 14% of a typical barrier) in 24, and that much higher in 11. Only 10 of the lower ones were converged saddles that lead to the products, and those were at most 0.5 eV lower.", "As a test of the program alone, VASP made r²SCAN+rVV10 single points on the same structures for 1099 steps of smaller fragments without spin. Its barriers differed from our DFT code's by a mean 0.004 eV (0.6% of their mean size), and by at most 0.03."], "outcome": "The top is a saddle that was converged on DFT's forces, with a negative curvature along its mode. DFT relaxations from its two sides gave the structures before and after it. Those could stop at 0.05 eV/Å, so either may be a shelf and no true minimum.", "top_above_the_reactants_eV": {"rev-vdW-DF2": 0.56, "r²SCAN+rVV10": 0.63, "optB88-vdW": 0.57, "RPBE": 0.39, "range": "0.24 eV, 45% of their mean size (0.07 eV without RPBE)"}, "reaction_energy_eV": {"rev-vdW-DF2": -0.38, "r²SCAN+rVV10": -0.49, "optB88-vdW": -0.36, "RPBE": -0.69, "range": "0.33 eV, 69% of their mean size (0.13 eV without RPBE)", "signs": "agree"}, "rates": {"about": "By transition-state theory, at kT/h over the highest in free energy of the top and the two sides, with no tunnelling, diffusion or count of equivalent paths. Where two fragments meet, a constant is per site, and is to be multiplied by both coverages. The adsorbate's atoms vibrate harmonically on a rigid slab, with imaginary modes and those under 50 cm⁻¹ raised to that, which understates the entropy of what is loosely bound.", "°C": [200, 300, 400], "forward": {"rev-vdW-DF2_zero_point_change_to_the_top_eV": -0.02, "rev-vdW-DF2_prefactor_over_the_top_at_300_°C_per_s": "1.7e+13", "log10_rate_constant_per_s": {"rev-vdW-DF2": [7.4, 8.5, 9.2], "r²SCAN+rVV10": [6.7, 7.8, 8.7], "optB88-vdW": [7.3, 8.4, 9.1], "RPBE": [9.3, 10.0, 10.5], "range": [2.6, 2.2, 1.8], "range_without_RPBE": [0.7, 0.7, 0.5]}}, "backward": {"rev-vdW-DF2_zero_point_change_to_the_top_eV": 0.03, "rev-vdW-DF2_prefactor_over_the_top_at_300_°C_per_s": "4.2e+11", "log10_rate_constant_per_s": {"rev-vdW-DF2": [1.4, 3.1, 4.4], "r²SCAN+rVV10": [-0.6, 1.6, 3.0], "optB88-vdW": [1.4, 3.2, 4.4], "RPBE": [-0.1, 1.9, 3.4], "range": [2.0, 1.6, 1.4], "range_without_RPBE": [2.0, 1.6, 1.4]}}}, "in_rev-vdW-DF2": {"apart": {"Al(N(CH3)2)3I*": "Al to 2 Al and 1 Cu; N to 1 Al (×3)", "Al(N(CH3)2)3*": "Al to 2 Al and 1 Cu; N to 1 Al (×2)", "I*": "I to 1 Al and 1 Cu"}, "along_the_path": {"before": {"eV_against_the_top_on_the_structures_mesh": -0.17, "parting_Al1–I29_Å": 2.64, "bonded": "N to 1 Al (×2); I to 1 Cu"}, "top": {"eV_against_the_top_on_the_structures_mesh": 0.0, "parting_Al1–I29_Å": 2.99, "bonded": "Al to 2 Al and 1 Cu; N to 1 Al (×2); I to 1 Al and 1 Cu"}, "after": {"eV_against_the_top_on_the_structures_mesh": -0.6, "parting_Al1–I29_Å": 4.64, "bonded": "Al to 2 Al and 1 Cu; N to 1 Al (×2); I to 1 Al and 1 Cu"}}, "at_the_top": {"bonds_to_the_slab_Å": {"Al1–Cu(s)": [2.79], "Al1–Al(s)": [2.97, 3.13], "N6–Al(s)": [2.09], "N15–Al(s)": [1.97], "I29–Al(s)": [2.82], "I29–Cu(s)": [3.02]}, "own_bonds_Å": {"Al1–N6": 1.95, "C2–N6": 1.49, "N6–C7": 1.49, "Al1–N15": 1.99, "C11–N15": 1.49, "N15–C16": 1.49, "Al1–N24": 1.83, "C20–N24": 1.45, "N24–C25": 1.46, "Al1–I29": 2.99}, "bader_charge_e": -0.95, "bader_charges_e": {"Al1": 2.23, "C2": 0.27, "N6": -1.48, "C7": 0.27, "C11": 0.26, "N15": -1.51, "C16": 0.27, "C20": 0.36, "N24": -1.37, "C25": 0.34, "I29": -0.61}, "work_function_eV": {"clean": 4.58, "with_it": 3.96}, "d_band_centre_of_the_bonded_atoms_when_clean_eV": -3.3, "largest_move_of_a_slab_atom_Å": 0.72, "wavenumbers_cm-1": "24i 32 57 62 73 75 94 125 132 148 155 173 185 194 197 205 220 222 236 243 255 267 297 324 345 361 371 396 451 484 505 535 603 865 867 961 999 1004 1051 1064 1069 1075 1077 1080 1117 1130 1135 1138 1191 1200 1242 1375 1380 1392 1402 1408 1410 1417 1421 1423 1426 1434 1438 1442 1446 1451 1455 1458 1468 2827 2844 2876 2885 2897 2899 2903 2919 2963 2964 2972 2974 2999 3001 3001 3006 3025 3028", "structure_Å": "Al1 0.00 0.00 2.39; C2 1.72 2.29 2.59; H3 2.65 2.79 2.28; H4 0.88 2.85 2.15; H5 1.63 2.34 3.69; N6 1.72 0.88 2.11; C7 2.89 0.21 2.74; H8 2.74 0.06 3.82; H9 3.09 -0.76 2.27; H10 3.79 0.83 2.60; C11 -1.26 -2.58 2.39; H12 -2.15 -2.03 2.05; H13 -1.32 -3.61 2.00; H14 -1.24 -2.61 3.49; N15 -0.02 -1.92 1.87; C16 1.14 -2.69 2.41; H17 2.07 -2.41 1.89; H18 0.98 -3.77 2.23; H19 1.24 -2.52 3.49; C20 0.28 0.56 5.25; H21 -0.10 1.58 5.48; H22 1.35 0.64 5.03; H23 0.18 -0.03 6.18; N24 -0.46 -0.07 4.17; C25 -1.84 -0.25 4.59; H26 -2.48 -0.61 3.77; H27 -1.91 -0.97 5.42; H28 -2.29 0.71 4.94; I29 -2.06 2.15 2.08; Al(s) 1.82 0.92 0.02; Cu(s) -0.75 0.69 -0.21; Al(s) -0.14 -1.65 -0.07; Al(s) -0.69 3.31 -0.09"}}, "notes": ["Whatever has over nine atoms other than H is in a wider cell than the rest. Each energy is taken against its own cell's clean slab."], "run_times": ["a search for a fragment's poses with the learned potential PET-MAD (125 atoms): 1,417 s on 16 vCPUs (Intel Xeon).", "a search for a step's saddles with the learned potential PET-MAD (125 atoms): 1,471 s on 16 vCPUs (Intel Xeon).", "rev-vdW-DF2 search for a saddle and its ends in our DFT code, with the learned potential PET-MAD choosing the steps (125 atoms): 1,024 s on 16 vCPUs (AMD EPYC).", "rev-vdW-DF2 relaxation of a slab in our DFT code (96 atoms): 142 s on 16 vCPUs (Intel Xeon).", "rev-vdW-DF2 single point on a slab in our DFT code, with a search for lower electronic states, 3 runs (96 to 125 atoms): 40 to 446 s each on 16 vCPUs (Intel Xeon).", "r²SCAN+rVV10 single point on a slab in our DFT code, with a search for lower electronic states, 2 runs (96 to 125 atoms): 117 to 136 s each on 16 vCPUs (AMD EPYC, Intel Xeon).", "optB88-vdW single point on a slab in our DFT code, with a search for lower electronic states, 2 runs (96 to 125 atoms): 31 to 33 s each on 16 vCPUs (AMD EPYC).", "RPBE single point on a slab in our DFT code, with a search for lower electronic states, 2 runs (96 to 125 atoms): 27 to 44 s each on 16 vCPUs (AMD EPYC, Intel Xeon).", "searches for saddles and their ends with a learned potential, and not DFT (125 atoms): 18 s on one shared H100.", "rev-vdW-DF2 force constants of an adsorbate by finite differences in our DFT code, 5 runs (125 atoms): 722 to 2,837 s each on 16 vCPUs (AMD EPYC, Intel Xeon)."]}